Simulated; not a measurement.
{"material": "amorphous SiO₂/largely crystalline HfO₂ with an oxide layer of 50% Al and 50% W", "family": "dipole layers between amorphous silica and largely crystalline hafnia", "design": {"dopant": "Al", "codopant": "W", "share": 50}, "added_cations_1e14_per_cm2": {"Al": 3.63, "W": 3.63}, "method": "Learned potentials made this structure. NEP89 quenched the two films, and PET-MAD relaxed them, and then, with every mass set to 25 u, melted the middle of the stack at 5000 K, held it at 3200 K for 4.5 ps, cooled it to 1400 K in 9 ps and then to 100 K, and relaxed it. r²SCAN at 500 eV (PAW, Γ point, dipole correction) then relaxed it for up to 12 steps, towards 0.12 eV/Å. Atoms tagged 0 stayed where the potentials put them, and those tagged 2 moved as one body. The undoped stacks' and crystalline oxides' values were calculated beforehand in the DFT code, with the same PAW files. A threshold shift is the vacuum step of a blank, which is the same stack with a layer of HfO₂, less this stack's.", "check_against_measurements": "This method missed its check: for six elements, differences between mean shifts were 0.32 V off, where 0.25 was allowed and predicting no change gives 0.44. That supports a large change's direction, and not its size. The other quantities are unchecked. Measured with Al alone, in other stacks: +40 mV for each 10¹⁴/cm² (Suarez-Segovia et al., IEEE Electron Device Letters), and +0.12 V for 0.56 nm of its oxide (Zheng et al., IEEE Transactions on Electron Devices, 2022). No measured shift was compared for W.", "limits": "There is no silicon channel, gate metal or fixed charge, and the layer was put at the interface by hand. The potentials have no explicit long-range electrostatics. PET-MAD's energies favour large dipoles more than r²SCAN's do, so it probably exaggerates differences between layers. The slab's free faces can set its gap. The melt's height is fixed by an assumed volume for each oxide, which the added thickness mostly repeats.", "note": "This is one small glass. Its step scatters from glass to glass by 0.6 to 1.2 V, depending on the layer, so only the mean of many is a prediction. A state's shares are as the DFT code divides it among the atoms, and another division would give other shares.", "zero_of_the_shifts": "The blank only adds HfO₂ to HfO₂, which should shift nothing, yet its vacuum step lies 0.26 ± 0.05 V from that of the stack with no layer, for an unknown cause. So the zero of these shifts is unsure by about that much, and those from the blank were mostly more negative than the measured ones.", "threshold_shift_of_all_cells_V": {"mean": 0.095, "standard_error": 0.073, "cells": 124, "mean_from_the_stack_with_no_layer": 0.362}, "r2SCAN": {"vacuum_step_hafnia_less_silica_eV": 0.414, "slab_gap_eV": 2.496, "highest_filled_state_shares": {"O": 0.94, "Si": 0.0, "Hf": 0.05, "Al": 0.0, "W": 0.0}, "lowest_empty_state_shares": {"O": 0.41, "Si": 0.01, "Hf": 0.01, "Al": 0.01, "W": 0.56}, "threshold_shift_V": -1.38, "largest_force_left_eV_per_angstrom": 0.118, "dopants": {"Al": {"effective_coordination_number": 3.83, "oxygen_bond_angstrom": 1.759, "share_of_its_oxygens_on_Si": 0.36, "share_of_its_oxygens_on_Hf": 0.43}, "W": {"effective_coordination_number": 4.1, "oxygen_bond_angstrom": 1.811, "share_of_its_oxygens_on_Si": 0.24, "share_of_its_oxygens_on_Hf": 0.41}}, "Si_O_Si_bridges": 43, "oxygens_on_one_Si": 10, "O_O_bonds": 0}, "HSE06_on_that_structure": {"vacuum_step_hafnia_less_silica_eV": 0.42, "slab_gap_eV": 3.493}, "structure_from_the_learned_potentials": {"cell_angstrom": [10.5, 10.5, 30.0], "elements": "O Si Si Si O O O Si O O O O O O O Si O O Si Si O O Si O O Si O O Si O Si O Si O Si O O O Si O O O O O Si Si O O O Si O O O O Si O O Si O O O O O Si O Si O Si Si Si O O O O Hf O O O Hf Hf O Hf O Hf Hf O O Hf O O O O Hf O O O O Hf Hf O O O Hf O O Hf O O O O Hf O Hf Hf O O Hf Hf Hf O O O O O O O O O Hf O O Hf Hf Hf Hf O O O O Hf O O O O Al O O Al O Al O W W W O Al W O O O O O O O O O O O O O", "tags": "00010101100101010011101101110001011110000001000010010101011110101100010112121211111222221212111212222222112122211212121121221211112122121122211111111111111111111111111111", "positions_angstrom": [[7.743, 0.365, 5.809], [9.655, 6.299, 8.428], [7.18, 1.645, 6.684], [8.3, 7.046, 11.253], [1.966, 5.513, 6.012], [2.785, 4.177, 9.861], [10.245, 7.582, 7.643], [2.745, 9.164, 10.474], [2.263, 0.092, 11.048], [6.762, 8.245, 5.615], [7.498, 1.3, 8.262], [10.267, 0.918, 11.196], [8.402, 5.485, 7.778], [6.536, 9.423, 12.909], [0.429, 5.288, 8.35], [9.748, 1.302, 12.705], [3.124, 0.401, 7.036], [3.268, 7.054, 7.774], [0.604, 0.024, 15.332], [2.459, 6.778, 12.318], [8.407, 5.66, 12.097], [9.973, 4.476, 6.058], [7.541, 5.578, 13.472], [6.988, 7.045, 13.883], [5.882, 6.712, 7.602], [7.711, 8.507, 13.606], [6.674, 7.338, 11.026], [7.172, 10.212, 10.404], [1.796, 0.036, 7.906], [5.55, 1.588, 6.485], [4.544, 6.226, 8.36], [2.056, 7.842, 11.177], [3.195, 3.532, 8.452], [9.142, 6.85, 9.89], [2.55, 3.868, 11.397], [8.217, 0.779, 12.645], [1.969, 5.257, 12.065], [1.057, 1.199, 8.8], [6.973, 10.341, 8.811], [4.412, 6.795, 5.476], [4.245, 4.676, 7.978], [9.366, 8.758, 5.624], [4.045, 2.17, 8.561], [4.208, 6.635, 12.343], [7.913, 9.271, 6.204], [8.308, 4.665, 6.38], [7.144, 5.593, 5.577], [2.264, 9.379, 8.951], [9.724, 2.872, 13.029], [2.872, 6.86, 6.196], [5.365, 10.351, 8.453], [4.62, 6.346, 9.938], [7.734, 9.245, 7.853], [4.342, 8.826, 10.778], [6.051, 6.814, 5.99], [1.661, 2.539, 11.322], [7.751, 3.126, 6.354], [6.886, 0.205, 11.949], [0.173, 0.553, 13.856], [3.512, 2.733, 14.605], [0.582, 8.888, 15.426], [1.903, 3.441, 7.44], [8.753, 8.206, 12.315], [0.908, 4.65, 6.917], [3.931, 3.594, 12.26], [5.08, 7.402, 11.043], [0.64, 10.018, 6.935], [0.274, 8.526, 6.444], [4.538, 0.976, 7.603], [1.185, 1.201, 10.5], [1.712, 7.989, 5.806], [3.398, 0.274, 13.384], [8.874, 7.375, 20.165], [2.168, 5.77, 22.703], [10.007, 2.087, 20.403], [10.141, 2.275, 22.496], [7.966, 7.18, 17.2], [2.169, 9.271, 22.706], [4.708, 2.353, 20.438], [4.855, 5.839, 20.433], [6.21, 5.756, 18.86], [10.163, 5.793, 20.429], [4.161, 5.266, 14.802], [3.634, 9.27, 24.103], [6.299, 0.527, 23.002], [7.414, 2.278, 22.704], [4.886, 5.776, 22.519], [6.299, 7.525, 23.002], [5.916, 0.772, 20.86], [4.929, 0.524, 24.476], [10.361, 3.297, 15.894], [7.745, 4.027, 24.52], [9.906, 9.278, 20.252], [3.539, 4.142, 20.172], [0.834, 3.902, 20.777], [7.411, 9.276, 22.707], [5.922, 2.424, 18.881], [3.634, 2.269, 24.104], [8.891, 2.275, 24.084], [10.183, 7.525, 24.451], [7.743, 0.528, 24.519], [10.14, 5.774, 22.496], [3.633, 5.77, 24.101], [4.886, 9.275, 22.52], [2.427, 7.405, 16.827], [9.252, 2.235, 17.122], [2.486, 7.519, 24.52], [8.66, 0.357, 20.58], [2.486, 4.02, 24.519], [4.93, 7.521, 24.477], [1.054, 0.52, 22.984], [6.02, 4.002, 20.901], [9.309, 8.775, 16.81], [1.054, 4.02, 22.982], [3.092, 1.72, 19.256], [2.486, 0.52, 24.524], [7.241, 3.982, 19.148], [8.891, 5.774, 24.084], [1.998, 3.847, 18.9], [8.762, 4.423, 20.35], [10.185, 4.022, 24.452], [1.051, 5.725, 18.851], [10.182, 0.525, 24.452], [4.93, 4.024, 24.478], [3.571, 7.144, 19.829], [4.887, 2.277, 22.521], [1.744, 5.22, 15.467], [8.46, 9.393, 18.581], [1.976, 7.681, 18.913], [2.646, 2.794, 17.069], [2.169, 2.269, 22.706], [7.082, 7.697, 19.1], [1.054, 7.521, 22.982], [8.89, 9.274, 24.084], [7.059, 0.451, 19.176], [7.413, 5.775, 22.705], [8.524, 5.108, 14.709], [8.455, 2.242, 19.072], [7.744, 7.524, 24.518], [6.299, 4.026, 23.002], [10.139, 9.275, 22.496], [0.421, 2.491, 18.587], [4.615, 0.74, 17.046], [8.349, 4.331, 17.45], [6.478, 1.856, 16.024], [5.423, 3.333, 16.39], [9.947, 0.356, 16.458], [9.252, 3.413, 14.59], [3.477, 5.023, 17.581], [8.655, 5.722, 16.467], [0.264, 8.71, 18.384], [4.418, 1.617, 13.448], [1.38, 6.916, 15.515], [2.997, 0.763, 17.608], [5.646, 1.277, 11.981], [4.67, 4.973, 13.177], [3.797, 4.024, 16.141], [2.006, 0.515, 15.995], [10.158, 6.719, 16.198], [5.997, 9.273, 18.88], [0.68, 0.457, 20.751], [7.975, 2.506, 15.352], [0.898, 7.639, 20.757], [8.366, 8.986, 14.97], [2.743, 9.666, 18.347], [6.325, 4.581, 13.212], [1.994, 7.306, 13.757], [7.393, 0.996, 17.205], [5.649, 1.142, 14.635], [6.195, 7.312, 20.903]]}, "structure_after_r2SCAN": {"cell_angstrom": [10.5, 10.5, 30.0], "elements": "O Si Si Si O O O Si O O O O O O O Si O O Si Si O O Si O O Si O O Si O Si O Si O Si O O O Si O O O O O Si Si O O O Si O O O O Si O O Si O O O O O Si O Si O Si Si Si O O O O Hf O O O Hf Hf O Hf O Hf Hf O O Hf O O O O Hf O O O O Hf Hf O O O Hf O O Hf O O O O Hf O Hf Hf O O Hf Hf Hf O O O O O O O O O Hf O O Hf Hf Hf Hf O O O O Hf O O O O Al O O Al O Al O W W W O Al W O O O O O O O O O O O O O", "tags": "00010101100101010011101101110001011110000001000010010101011110101100010112121211111222221212111212222222112122211212121121221211112122121122211111111111111111111111111111", "positions_angstrom": [[7.743, 0.365, 5.809], [9.655, 6.299, 8.428], [7.18, 1.645, 6.684], [8.255, 7.007, 11.215], [1.966, 5.513, 6.012], [2.722, 4.155, 9.833], [10.245, 7.582, 7.643], [2.736, 9.179, 10.484], [2.265, 0.129, 11.027], [6.762, 8.245, 5.615], [7.498, 1.3, 8.262], [10.201, 0.803, 11.14], [8.402, 5.485, 7.778], [6.409, 9.307, 12.83], [0.429, 5.288, 8.35], [9.631, 1.179, 12.638], [3.124, 0.401, 7.036], [3.268, 7.054, 7.774], [0.431, -0.135, 15.252], [2.424, 6.762, 12.293], [8.368, 5.606, 12.023], [9.973, 4.476, 6.058], [7.463, 5.483, 13.37], [6.897, 6.942, 13.786], [5.882, 6.712, 7.602], [7.594, 8.419, 13.549], [6.638, 7.286, 10.947], [7.146, 10.154, 10.384], [1.796, 0.036, 7.906], [5.55, 1.588, 6.485], [4.544, 6.226, 8.36], [2.036, 7.863, 11.177], [3.195, 3.532, 8.452], [9.145, 6.856, 9.875], [2.458, 3.845, 11.364], [8.094, 0.681, 12.599], [1.904, 5.258, 11.993], [1.057, 1.199, 8.8], [6.973, 10.341, 8.811], [4.412, 6.795, 5.476], [4.245, 4.676, 7.978], [9.366, 8.758, 5.624], [4.045, 2.17, 8.561], [4.164, 6.608, 12.323], [7.913, 9.271, 6.204], [8.308, 4.665, 6.38], [7.144, 5.593, 5.577], [2.264, 9.379, 8.951], [9.602, 2.751, 12.938], [2.872, 6.86, 6.196], [5.365, 10.351, 8.453], [4.564, 6.349, 9.93], [7.734, 9.245, 7.853], [4.328, 8.825, 10.77], [6.051, 6.814, 5.99], [1.515, 2.551, 11.289], [7.751, 3.126, 6.354], [6.76, 0.118, 11.914], [0.036, 0.405, 13.772], [3.324, 2.534, 14.459], [0.416, 8.73, 15.35], [1.903, 3.441, 7.44], [8.679, 8.158, 12.289], [0.908, 4.65, 6.917], [3.837, 3.535, 12.177], [5.045, 7.39, 11.046], [0.64, 10.018, 6.935], [0.274, 8.526, 6.444], [4.538, 0.976, 7.603], [1.122, 1.181, 10.493], [1.712, 7.989, 5.806], [3.304, -0.018, 13.389], [8.671, 7.213, 20.04], [1.954, 5.605, 22.574], [9.801, 1.921, 20.285], [9.927, 2.11, 22.367], [7.799, 7.022, 17.086], [1.955, 9.106, 22.576], [4.515, 2.196, 20.316], [4.664, 5.669, 20.315], [6.007, 5.592, 18.722], [9.953, 5.641, 20.309], [4.03, 5.107, 14.684], [3.42, 9.104, 23.974], [6.085, 0.361, 22.872], [7.2, 2.112, 22.574], [4.672, 5.61, 22.39], [6.085, 7.359, 22.872], [5.702, 0.611, 20.715], [4.715, 0.358, 24.346], [10.208, 3.14, 15.789], [7.531, 3.861, 24.391], [9.692, 9.134, 20.157], [3.343, 3.985, 20.049], [0.636, 3.739, 20.638], [7.197, 9.111, 22.577], [5.716, 2.27, 18.743], [3.42, 2.104, 23.974], [8.677, 2.109, 23.955], [9.969, 7.36, 24.321], [7.529, 0.362, 24.39], [9.926, 5.608, 22.367], [3.419, 5.604, 23.972], [4.672, 9.11, 22.391], [2.278, 7.265, 16.754], [9.086, 2.089, 17.022], [2.272, 7.354, 24.39], [8.45, 0.214, 20.468], [2.272, 3.854, 24.39], [4.716, 7.356, 24.347], [0.84, 0.354, 22.855], [5.83, 3.832, 20.764], [9.137, 8.624, 16.758], [0.84, 3.854, 22.852], [2.878, 1.582, 19.144], [2.272, 0.354, 24.395], [7.039, 3.825, 19.021], [8.677, 5.608, 23.954], [1.794, 3.703, 18.81], [8.564, 4.272, 20.212], [9.971, 3.856, 24.323], [0.863, 5.574, 18.73], [9.968, 0.359, 24.322], [4.716, 3.858, 24.348], [3.36, 6.967, 19.75], [4.673, 2.111, 22.391], [1.642, 5.083, 15.386], [8.264, 9.246, 18.484], [1.784, 7.535, 18.844], [2.454, 2.673, 16.945], [1.955, 2.103, 22.576], [6.874, 7.527, 18.982], [0.84, 7.355, 22.852], [8.676, 9.109, 23.954], [6.847, 0.298, 19.052], [7.199, 5.61, 22.575], [8.409, 4.982, 14.612], [8.255, 2.09, 18.956], [7.53, 7.359, 24.389], [6.085, 3.86, 22.873], [9.925, 9.109, 22.367], [0.229, 2.322, 18.462], [4.404, 0.569, 16.976], [8.182, 4.181, 17.336], [6.321, 1.759, 15.928], [5.21, 3.182, 16.25], [9.774, 0.209, 16.365], [9.101, 3.278, 14.494], [3.359, 4.909, 17.478], [8.505, 5.576, 16.371], [0.073, 8.547, 18.286], [4.25, 1.388, 13.403], [1.232, 6.78, 15.45], [2.787, 0.605, 17.527], [5.492, 1.144, 11.907], [4.602, 4.868, 13.092], [3.58, 3.902, 16.046], [1.822, 0.376, 15.904], [10.014, 6.551, 16.118], [5.808, 9.114, 18.732], [0.474, 0.293, 20.606], [7.805, 2.39, 15.229], [0.691, 7.479, 20.642], [8.21, 8.907, 14.912], [2.544, 9.51, 18.264], [6.257, 4.498, 13.06], [1.909, 7.227, 13.729], [7.225, 0.865, 17.079], [5.511, 0.973, 14.569], [5.992, 7.144, 20.764]]}, "run_times": ["melt and quench of 2 cells with the learned potential PET-MAD, 64 runs (170 atoms): 2,884 to 5,459 s each on 4 vCPUs (AMD EPYC).", "r²SCAN relaxation, 127 runs (170 atoms): 126 to 1,342 s each on 16 vCPUs (AMD EPYC, Intel Xeon).", "HSE06 single point, 4 runs (170 atoms): 478 to 1,537 s each on 16 vCPUs (AMD EPYC, Intel Xeon)."]}